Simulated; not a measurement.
{"formula": "Ba2Au3Al5", "space_group": "Ibam", "property": "optical response and colour of a metal", "method": {"name": "r²SCAN", "program": "dft", "known_error": "In our tests on 21 metals, its reflectance near 633 nm missed the measured one by 4 percentage points in the median, but by 19 to 28 in copper, TiN and AuAl₂, and in an earlier test by 38 in VN."}, "notes": ["The spectrum is that of independent particles, without local fields or spin–orbit coupling. The free electrons' damping isn't calculated, but taken as 0.1 eV. The transitions between bands are smeared by 0.1 eV, and their lifetimes, which would smooth peaks and dips, are left out.", "A reflectance is a flat surface's at normal incidence, and the colour is that of its mirror reflection in daylight. They and ε are means over polarisations. The film is free-standing and has that mean ε, and the sunlight is AM1.5G. The sphere is far smaller than the wavelength, and a value for a range is a mean over photon energy.", "r²SCAN puts the filled d bands of Au too high, so any transitions from them begin too low, in a true metal by some tenths of an eV.", "The lowest plasmon is taken as the first energy at which ε₁ rises through zero with an ε₂ under 2, or under 5 if that zero is sharp. The strongest peak of energy loss can lie far higher. Over 8 eV ε₁ often grazes zero, so the plasmon can be many eV wide, and another zero could have counted. Its energy hasn't been tested against measurement."], "structure": {"cell": {"a": 11.025, "b": 12.818, "c": 6.471}, "sites": [["Ba", "8j", 0.2498, 0.1275, 0], ["Au", "4a", 0, 0, 0.25], ["Au", "8j", 0.126, 0.3776, 0], ["Al", "4b", 0.5, 0, 0.25], ["Al", "8g", 0, 0.2564, 0.25], ["Al", "8j", 0.1271, 0.8794, 0]], "relaxed_in": "r²SCAN", "starting_structure": "a calculated one from the Alexandria database"}, "values": {"unscreened_plasma_energy_of_free_electrons_eV": 3.73, "least_unscreened_plasma_energy_over_polarisations_eV": 3.3, "polarisation_of_plasmon_and_onset": "along b", "lowest_plasmon_eV": 11.48, "interband_onset_eV": null, "reflectance_percent": {"450 nm": 48, "550 nm": 57, "633 nm": 61, "650 nm": 63}, "permittivity_at_633_nm": {"ε1": -7.8, "ε2": 14}, "interband_ε2": {"0.5 eV": 70, "0.75 eV": 38, "1 eV": 33, "1.25 eV": 29, "1.5 eV": 23, "2 eV": 13, "3 eV": 9.9, "5 eV": 5.6}, "plasmonic_quality_−ε1/ε2_at_633_nm": 0.56, "colour_CIELAB": {"L*": 80, "a*": 2, "b*": 9, "C*": 9}, "sunlight_absorbed_by_an_opaque_piece_percent": 37, "daylight_through_a_10_nm_film_percent": 34, "width_of_hyperbolic_range_eV": 0.0, "absorption_of_a_small_sphere_in_water_um2_per_um3": {"400 to 700 nm": 23, "700 to 1350 nm": 5.3}, "mean_interband_ε2_from_800_to_2500_nm": 35}, "ground_state": {"method": "r²SCAN", "program": "dft", "energy_above_hull_meV_per_atom": 34, "magnetic_order": "none"}, "notes_on_the_results": {"notes": ["The free electrons' plasma energy is 3.73 eV (3.3 along a, 4.0 along b and 3.8 along c). The plasmon is given for light polarised along b, where the crystal conducts best. With the transitions between bands, the lowest plasmon lies at 11.48 eV, where that polarisation's ε₁ rises through zero and ε₂, with the free electrons' part, is 1.1.", "For light polarised along b, the ε₂ of the transitions between bands is already over 1 at 0.3 eV, the lowest energy that is looked at, so no onset is given. A clear window, in which it stays under 1 just above the plasmon, is looked for only where the plasmon lies under 5 eV.", "At 633 nm, depending on the polarisation, it reflects 60% along a, 60% along b and 65% along c, a contrast of 5 points.", "The absorption of a small sphere of it in water has no strong, clear peak between 0.5 and 5 eV, but rises to 92 μm² per μm³ by 5 eV. The sphere's plasmon needs ε₁ near −3.5 and a small ε₂.", "From 2.54 eV to 3.69 eV, ε₁ is negative for one polarisation and positive for another. But to count as hyperbolic it has to be larger in size than ε₂ in both, and no such range is 0.05 eV wide. Within that stretch it comes nearest at 3.04 eV, where ε is 2.0 + 9.4i along a, −3.8 + 11i along b and −3.1 + 9.8i along c."]}, "run_times": {"this_property": ["r²SCAN single point with independent-particle optics (20 atoms, 144 k-points, 243 bands, k·p interpolation between the k-points): 70 s on 16 vCPUs (AMD EPYC)."]}}